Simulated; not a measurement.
{"step": "SiH4* + I* → SiH3* + HI*", "face": "tetragonal MoSi₂(110)", "about": "Part of a network of reactions for the thermal atomic layer deposition of MoSi2 on itself. The slab was cut from the crystal at rev-vdW-DF2's lattice (a = 3.215, c = 7.867 Å), and is 6.8 Å thick, with its lowest 50% of atoms held and Mo and Si outermost. In rev-vdW-DF2 its surface energy is 8% above that of the lowest face that was tried, (112), at chemical potentials midway between those of the film's equilibria with its two neighbouring solids. In rev-vdW-DF2's tests of this slab with Cl, CO and an adatom, a finer k-mesh than the energies' moved an energy of adsorption by up to 0.005 eV (0.2%), a wider cell (where the site was the same) by 0.007 eV (0.3%), and more held layers by 0.04 eV (2.1%), where the percentages are of those energies' mean size. The film is taken to be this form of the crystal, though it may grow in another, or be amorphous.", "method": "Plane-wave PAW DFT in our DFT code. rev-vdW-DF2 made the structures and vibrations, from starts that learned potentials proposed, and r²SCAN+rVV10, optB88-vdW and RPBE are single points on those structures. optB88-vdW is close kin to rev-vdW-DF2, so their agreement shows little, and RPBE has no dispersion, so it binds large fragments too weakly. A star marks what is adsorbed. Each fragment is alone in its cell on a clean face, where a film that grows is crowded and rough. Energies are electronic, with no zero-point energy unless they say so. The slab is Mo28Si56, with its lowest 42 atoms held, in a cell of 1.25 nm² by 22.5 Å, with a dipole correction. Its k-mesh is 2×2 shifted for structures and 3×3 for energies, which are extrapolated from a Gaussian smearing of 0.2 eV. Each energy had a search for lower electronic states. rev-vdW-DF2's also tested for a magnet, and the other methods have spin only where it found one. Wavenumbers are with the slab held still, so by the reduced mass the stretch of a bond to one of its atoms is too low, by up to about half where that atom is much the lighter. Reactants and products are each at their lowest found, and apart, from runs that aren't among those timed here. For a metal complex that any cycle doses, a whole silane, H2, O2, O3 and N2O, that is only among the forms in which it lands from the gas. Atoms count as bonded within 1.22 times the sum of their covalent radii plus 0.1 Å, and hollows of different stacking aren't told apart.", "search": "The learned potential PET-MAD began 36 scans and 80 guesses with the bonds half made, and refined the lowest. Another learned potential climbed from 32 copies of the lowest tops. DFT tried 3 of the lowest paths, and a lower one may exist. Moves between sites and conformers are taken to be faster than the step. One calculator jumped between all these structures, which is the likely cause of any warning on its trajectory's energy.", "known_errors": ["Against 15 barriers of small molecules on Ru, Rh, Ir and NiAl, derived from measurements (three are those of functionals that match molecular beams, one of them RPBE), the mean absolute error was 0.41 eV (46% of the mean size) in rev-vdW-DF2, 0.50 (55%) in r²SCAN+rVV10, 0.35 (39%) in optB88-vdW and 0.16 (18%) in RPBE. On average rev-vdW-DF2 put the 7 from the gas 0.56 eV (77%) too low, the 5 splittings on the surface 0.29 eV (31%) too low and the 3 recombinations 0.28 eV (22%) too high. In rev-vdW-DF2, 29 differences between them of over 0.2 eV (0.87 on average) were 58% off, and 86% had the right sign. So rev-vdW-DF2 missed our pass mark (0.2 eV and 25%, with differences under 50% off and 85% right in sign). RPBE met it. Trends between faces are barely tested. No measured case had a halogen, a precursor or a large ligand, or was on Mo or a silicide.", "A random 162 steps were searched again on PET-MAD alone, about three times as hard and from another seed. In rev-vdW-DF2 its top was over 0.1 eV lower (about 14% of a typical barrier) in 24, and that much higher in 11. Only 10 of the lower ones were converged saddles that lead to the products, and those were at most 0.5 eV lower.", "As a test of the program alone, VASP made r²SCAN+rVV10 single points on the same structures for 1099 steps of smaller fragments without spin. Its barriers differed from our DFT code's by a mean 0.004 eV (0.6% of their mean size), and by at most 0.03."], "outcome": "The top is a saddle that was converged on DFT's forces, with a negative curvature along its mode. DFT relaxations from its two sides gave the structures before and after it. Those could stop at 0.05 eV/Å, so either may be a shelf and no true minimum.", "top_above_the_reactants_eV": {"r²SCAN+rVV10": 1.74, "optB88-vdW": 1.58, "RPBE": 1.52}, "reaction_energy_eV": {"rev-vdW-DF2": 1.21, "r²SCAN+rVV10": 1.35, "optB88-vdW": 1.21, "RPBE": 1.16, "range": "0.19 eV, 15% of their mean size (0.14 eV without RPBE)", "signs": "agree"}, "rates": {"about": "By transition-state theory, at kT/h over the highest in free energy of the top and the two sides, with no tunnelling, diffusion or count of equivalent paths. Where two fragments meet, a constant is per site, and is to be multiplied by both coverages. The adsorbate's atoms vibrate harmonically on a rigid slab, with imaginary modes and those under 50 cm⁻¹ raised to that, which understates the entropy of what is loosely bound.", "°C": [200, 300, 400], "forward": {"rev-vdW-DF2_zero_point_change_to_the_top_eV": -0.03, "rev-vdW-DF2_prefactor_over_the_top_at_300_°C_per_s": "2.5e+12", "log10_rate_constant_per_s": {"rev-vdW-DF2": [-4.2, -1.2, 0.8], "r²SCAN+rVV10": [-5.8, -2.6, -0.3], "optB88-vdW": [-4.1, -1.2, 0.9], "RPBE": [-3.5, -0.7, 1.3], "range": [2.3, 1.9, 1.6], "range_without_RPBE": [1.7, 1.4, 1.2]}}, "backward": {"rev-vdW-DF2_zero_point_change_to_the_top_eV": -0.05, "rev-vdW-DF2_prefactor_over_the_top_at_300_°C_per_s": "9.1e+11", "log10_rate_constant_per_s": {"rev-vdW-DF2": [8.5, 9.1, 9.5], "r²SCAN+rVV10": [8.3, 8.9, 9.4], "optB88-vdW": [8.6, 9.1, 9.6], "RPBE": [8.6, 9.2, 9.6], "range": [0.3, 0.3, 0.2], "range_without_RPBE": [0.3, 0.2, 0.2]}}}, "in_rev-vdW-DF2": {"apart": {"SiH4*": "Si to 2 Mo and 2 Si; H to 1 Mo (×2)", "I*": "I to 1 Mo", "HI*": "I to 1 Mo", "SiH3*": "Si to 1 Mo and 1 Si; H to 1 Mo"}, "along_the_path": {"before": {"eV_against_the_top_on_the_structures_mesh": -1.35, "parting_Si1–H2_Å": 1.8, "forming_H2–I6_Å": 4.0, "bonded": "Si to 1 Mo and 1 Si; H to 1 Mo; H to 1 Si; I to 1 Mo"}, "top": {"eV_against_the_top_on_the_structures_mesh": 0.0, "parting_Si1–H2_Å": 2.85, "forming_H2–I6_Å": 1.76, "bonded": "Si to 1 Mo and 1 Si; H to 1 Si; I to 1 Mo"}, "after": {"eV_against_the_top_on_the_structures_mesh": -0.07, "parting_Si1–H2_Å": 4.67, "forming_H2–I6_Å": 1.66, "bonded": "Si to 1 Mo and 1 Si; H to 1 Si; I to 1 Mo"}}, "at_the_top": {"bonds_to_the_slab_Å": {"Si1–Mo(s)": [2.51], "Si1–Si(s)": [2.61], "H4–Si(s)": [1.73], "I6–Mo(s)": [2.9]}, "own_bonds_Å": {"Si1–H3": 1.5, "Si1–H4": 1.68, "Si1–H5": 1.51, "H2–I6": 1.76}, "bader_charge_e": -0.53, "bader_charges_e": {"Si1": 1.55, "H2": -0.05, "H3": -0.65, "H4": -0.69, "H5": -0.64, "I6": -0.05}, "work_function_eV": {"clean": 4.45, "with_it": 4.48}, "d_band_centre_of_the_bonded_atoms_when_clean_eV": -0.11, "largest_move_of_a_slab_atom_Å": 0.23, "wavenumbers_cm-1": "38i 41 83 98 176 263 350 385 468 487 532 758 894 1133 1195 1343 2044 2074", "structure_Å": "Si1 0.00 0.00 2.24; H2 2.39 1.55 2.30; H3 0.81 -0.98 3.04; H4 -1.23 -1.10 1.96; H5 -0.82 0.79 3.23; I6 3.99 2.12 2.75; Si(s) -1.19 -1.17 0.23; Mo(s) 0.54 0.84 -0.07; Mo(s) 4.78 2.32 -0.04"}}, "run_times": ["a search for a fragment's poses with the learned potential PET-MAD (89 atoms): 346 s on 16 vCPUs (Intel Xeon).", "a search for a step's saddles with the learned potential PET-MAD (90 atoms): 5,231 s on 16 vCPUs (Intel Xeon).", "rev-vdW-DF2 search for a saddle and its ends in our DFT code, with the learned potential PET-MAD choosing the steps, 2 runs (90 atoms): 510 to 5,017 s each on 16 vCPUs (Intel Xeon).", "rev-vdW-DF2 relaxation of a slab in our DFT code (84 atoms): 23 s on 16 vCPUs (AMD EPYC).", "rev-vdW-DF2 single point on a slab in our DFT code, with a search for lower electronic states, 3 runs (84 to 90 atoms): 35 to 621 s each on 16 vCPUs (AMD EPYC, Intel Xeon).", "r²SCAN+rVV10 single point on a slab in our DFT code, with a search for lower electronic states, 2 runs (84 to 90 atoms): 115 to 251 s each on 16 vCPUs (AMD EPYC, Intel Xeon).", "optB88-vdW single point on a slab in our DFT code, with a search for lower electronic states, 2 runs (84 to 90 atoms): 63 to 64 s each on 16 vCPUs (AMD EPYC, Intel Xeon).", "RPBE single point on a slab in our DFT code, with a search for lower electronic states, 2 runs (84 to 90 atoms): 42 to 101 s each on 16 vCPUs (Intel Xeon).", "searches for saddles and their ends with a learned potential, and not DFT (90 atoms): 11 s on one shared H100.", "rev-vdW-DF2 force constants of an adsorbate by finite differences in our DFT code (90 atoms): 345 s on 16 vCPUs (AMD EPYC)."]}